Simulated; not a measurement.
{"formula": "Ti2Co3", "space_group": "I4/mmm", "property": "magnetic ground state among collinear orders", "method": {"name": "r²SCAN", "program": "dft", "known_error": "On metals of V to Ni other than oxides and halides in our tests, it told rightly whether a magnet has a net moment or is an antiferromagnet in 82 of 96, made strong magnets' net moments 14% too large on average, and gave moments to 13 of 22 that have no magnetic order. Its competing phases and elements may have used any of our builds. Put on one zero, their energies agreed within 0.13 meV per atom in nine of ten, but about one magnetic run in fifty ended in another state."}, "notes": ["The moments are spins alone, and a site's is that within a sphere whose radius is about 0.4 of its atom's shortest bond.", "A label such as Co1 counts that element's sites, in the structure's order.", "The polarisation is averaged over about 0.1 eV.", "Moments that are too large can reverse the polarisation's sign, as they do in iron.", "r²SCAN puts the magnetic metals Cr, Fe and Co too low in energy beside many of their compounds, so one that has been made can seem unstable, most of all where that element is among its competing phases.", "In our tests r²SCAN made most magnetic metals' net moments too large, a few by over half. A weak moment can be several times too large, and even a large one may not be real."], "caution": "Some of these results are doubtful; see the notes after them.", "structure": {"cell": {"a": 2.984, "c": 14.466}, "sites": [["Ti", "4e", 0, 0, 0.3963], ["Co", "2a", 0, 0, 0], ["Co", "4e", 0, 0, 0.2024]], "relaxed_in": "r²SCAN", "starting_structure": "a calculated one from the Open Quantum Materials Database"}, "values": {"magnetic_order": "ferromagnetic", "kind_of_order_is_decided_in_this_method": true, "net_moment_μB_per_formula_unit": 3.15, "magnetisation_T": 0.57, "site_moments_μB": {"Ti": -0.4, "Co1": 1.33, "Co2": 1.65}, "spin_polarisation_at_fermi_level_percent": 9, "list_of_orders": [{"order": "parallel spins", "energy_meV_per_magnetic_atom": 0}, {"order": "spins opposed in none of the Co2–Co2 pairs at 2.52 Å and half of the Co1–Co2 pairs at 2.93 Å", "energy_meV_per_magnetic_atom": 15.3}, {"order": "spins opposed in none of the Co2–Co2 pairs at 2.52 Å and all of the Co1–Co2 pairs at 2.93 Å", "energy_meV_per_magnetic_atom": 29}, {"order": "spins opposed in all of the Co2–Co2 pairs at 2.52 Å and none of the Co1–Co2 pairs at 2.93 Å", "energy_meV_per_magnetic_atom": 144}]}, "ground_state": {"method": "r²SCAN", "program": "dft", "energy_above_hull_meV_per_atom": 14}, "notes_on_the_results": {"notes": ["By their coarse meshes of k-points, the list's energies can be several meV off.", "The crystal's relaxation began in space group Cmcm with 10 atoms in the primitive cell, and ended within 0.03 Å of the higher symmetry of space group I4/mmm.", "The opposed moments on Ti are too small to count in the order's name, and over 0.5 μB they would make it ferrimagnetic.", "This is the lowest state found from 19 collinear starts. The list's distances and energies, per Co, are from rougher runs with fewer k-points, on the structure relaxed from parallel spins. With the two compared states relaxed and with the full k-points, the best other state lies 13.8 meV per Co higher. The list leaves out further states, from +110 up."]}}